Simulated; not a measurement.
{"formula": "FeIn2Te3Se", "space_group": "P1", "property": "altermagnetism and spin splitting", "method": {"name": "r²SCAN+rVV10", "program": "dft", "known_error": "Its classing of a given order agreed with a second analysis for all 137 antiferromagnets in our tests, so it is as sure as the calculated order and structure."}, "notes": ["In the calculated order, spins are parallel out to 6.07 Å, and opposed in all of the Fe–Fe pairs at 6.12 Å and in 1/3 at 7.37 Å. The real crystal's pattern can be another.", "The values leave out spin–orbit coupling.", "The remaining notes are on the crystal's structure and ground state.", "Without a U, the gap in r²SCAN+rVV10 of a compound with moments on an open d shell can be several times too narrow.", "r²SCAN+rVV10 can choose the wrong magnetic order, or give one to a crystal that really has none."], "values": {"is_altermagnet": false, "largest_spin_moment_within_a_sphere_μB": 3.29}, "structure": {"cell": {"a": 6.067, "b": 6.12, "c": 7.366, "alpha": 65.58, "beta": 65.7, "gamma": 89.4}, "sites": [["Fe", "1a", 0, 0, 0], ["In", "1a", 0.5169, 0.4737, 0.0131], ["In", "1a", 0.7634, 0.2353, 0.5243], ["Te", "1a", 0.1381, 0.0617, 0.2735], ["Te", "1a", 0.3569, 0.8518, 0.7466], ["Te", "1a", 0.6141, 0.6401, 0.2778], ["Se", "1a", 0.9127, 0.3695, 0.7579]], "relaxed_in": "r²SCAN+rVV10", "starting_structure": "a calculated one from the Open Quantum Materials Database"}, "ground_state": {"method": "r²SCAN+rVV10", "program": "dft", "energy_above_hull_meV_per_atom": 51, "magnetic_order": "antiferromagnetic"}, "notes_on_the_results": {"notes": ["It isn't an altermagnet, since a translation takes one spin's atoms to the other's, which makes the two spins' bands the same at every k-point. None of the orders that were searched is one."]}}